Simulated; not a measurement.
{"formula": "Na2Ba6Nb2O9(PO4)2", "space_group": "P-3m1", "property": "electric field gradients and quadrupole couplings", "method": {"name": "r²SCAN", "program": "dft", "known_error": "In our tests on 74 crystals, 83 quadrupole couplings of various elements lay typically 10% from the measured ones, and within 25% four times in five, though small ones can be far off."}, "notes": ["The gradients are for atoms at rest. Vzz is the tensor's principal value of largest size. A coupling is the size of eQVzz/h, for the isotope's tabulated quadrupole moment Q (Stone, IAEA, INDC(NDS)-0833, 2021). A site's number counts its element's sites in the structure's order.", "The remaining notes are on the crystal's structure and ground state.", "In a wide-gap oxide of Ti, V, Nb, Ta, Mo or W, the gap in r²SCAN is typically 0 to 15% below the measured edge of absorption, by our tests."], "structure": {"cell": {"a": 5.821, "c": 14.571}, "sites": [["Na", "2c", 0, 0, 0.2537], ["Ba", "1a", 0, 0, 0], ["Ba", "1b", 0, 0, 0.5], ["Ba", "2d", "1/3", "2/3", 0.157], ["Ba", "2d", "1/3", "2/3", 0.681], ["Nb", "2d", "1/3", "2/3", 0.9122], ["P", "2d", "1/3", "2/3", 0.3951], ["O", "2d", "1/3", "2/3", 0.4999], ["O", "3e", 0.5, 0, 0], ["O", "6i", 0.1767, 0.8233, 0.8395], ["O", "6i", 0.1891, 0.8109, 0.3568]], "relaxed_in": "r²SCAN", "starting_structure": "a measured one from the Crystallography Open Database"}, "values": {"sites": {"Na": {"Vzz_1e21_V_per_m2": -0.22, "asymmetry": 0.0, "Vzz_axis": "along c", "isotope": "23Na", "quadrupole_coupling_size_MHz": 0.559, "highest_NQR_line_MHz": 0.279}, "Ba1": {"Vzz_1e21_V_per_m2": 0.91, "asymmetry": 0.0, "isotope": "137Ba", "quadrupole_coupling_size_MHz": 5.2, "highest_NQR_line_MHz": 2.6}, "Ba2": {"Vzz_1e21_V_per_m2": -10.2, "asymmetry": 0.0, "isotope": "137Ba", "quadrupole_coupling_size_MHz": 58.4, "highest_NQR_line_MHz": 29.2}, "Ba3": {"Vzz_1e21_V_per_m2": 7.87, "asymmetry": 0.0, "isotope": "137Ba", "quadrupole_coupling_size_MHz": 44.9, "highest_NQR_line_MHz": 22.5}, "Ba4": {"Vzz_1e21_V_per_m2": -13.0, "asymmetry": 0.0, "isotope": "137Ba", "quadrupole_coupling_size_MHz": 74.1, "highest_NQR_line_MHz": 37.1}, "Nb": {"Vzz_1e21_V_per_m2": -1.22, "asymmetry": 0.0, "isotope": "93Nb", "quadrupole_coupling_size_MHz": 9.47, "highest_NQR_line_MHz": 1.58}, "P": {"Vzz_1e21_V_per_m2": -1.51, "asymmetry": 0.0}, "O1": {"Vzz_1e21_V_per_m2": 7.65, "asymmetry": 0.0, "isotope": "17O", "quadrupole_coupling_size_MHz": 4.73, "highest_NQR_line_MHz": 1.42}, "O2": {"Vzz_1e21_V_per_m2": 1.25, "asymmetry": 0.2, "isotope": "17O", "quadrupole_coupling_size_MHz": 0.776, "highest_NQR_line_MHz": 0.231}, "O3": {"Vzz_1e21_V_per_m2": -2.12, "asymmetry": 0.11, "isotope": "17O", "quadrupole_coupling_size_MHz": 1.31, "highest_NQR_line_MHz": 0.394}, "O4": {"Vzz_1e21_V_per_m2": 7.75, "asymmetry": 0.05, "isotope": "17O", "quadrupole_coupling_size_MHz": 4.8, "highest_NQR_line_MHz": 1.44}}}, "ground_state": {"method": "r²SCAN", "program": "dft", "energy_above_hull_meV_per_atom": 0, "magnetic_order": "none"}, "run_times": {"this_property": ["r²SCAN single point with electric field gradients (29 atoms, 144 k-points): 10 s on 16 vCPUs (AMD EPYC)."]}}